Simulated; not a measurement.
{"formula": "K2Cu2Te5", "space_group": "Cmcm", "property": "optical response and colour of a metal", "method": {"name": "r²SCAN+rVV10", "program": "dft", "known_error": "In our tests on 21 metals, its reflectance near 633 nm missed the measured one by 4 percentage points in the median, but by 19 to 28 in copper, TiN and AuAl₂, and in an earlier test by 38 in VN."}, "notes": ["The spectrum is that of independent particles, without local fields or spin–orbit coupling. The free electrons' damping isn't calculated, but taken as 0.1 eV. The transitions between bands are smeared by 0.1 eV, and their lifetimes, which would smooth peaks and dips, are left out.", "A reflectance is a flat surface's at normal incidence, and the colour is that of its mirror reflection in daylight. They and ε are means over polarisations. The film is free-standing and has that mean ε, and the sunlight is AM1.5G. The sphere is far smaller than the wavelength, and a value for a range is a mean over photon energy. The dip is the lowest clear local minimum from 390 to 750 nm, and its place is only rough.", "r²SCAN+rVV10 puts the filled d bands of Cu too high, so any transitions from them begin too low, in a true metal by some tenths of an eV.", "The remaining notes are on the crystal's structure and ground state.", "r²SCAN+rVV10 puts Cu's and Ag's filled d levels too high, so such a compound's gap is typically 0.6 to 1.1 eV too narrow, and can close."], "caution": "Some of these results are doubtful; see the notes after them.", "values": {"unscreened_plasma_energy_of_free_electrons_eV": null, "polarisation_of_plasmon_and_onset": "none, as they are those of the mean ε", "lowest_plasmon_eV": null, "interband_onset_eV": null, "reflectance_percent": {"450 nm": 30, "550 nm": 38, "633 nm": 34, "650 nm": 34}, "permittivity_at_633_nm": {"ε1": 8.9, "ε2": 8.7}, "dip_in_reflectance": {"wavelength_nm": 390, "reflectance_percent": 26}, "interband_ε2": {"0.5 eV": 7.0, "0.75 eV": 8.3, "1 eV": 7.3, "1.25 eV": 8.9, "1.5 eV": 7.6, "2 eV": 9.0, "3 eV": 5.4, "5 eV": 8.6}, "colour_CIELAB": {"L*": 67, "a*": -6, "b*": 8, "C*": 10}, "sunlight_absorbed_by_an_opaque_piece_percent": 66, "daylight_through_a_10_nm_film_percent": 39, "width_of_hyperbolic_range_eV": 0.0, "absorption_of_a_small_sphere_in_water_um2_per_um3": {"400 to 700 nm": 14, "700 to 1350 nm": 4.2}, "mean_interband_ε2_from_800_to_2500_nm": 7.9}, "structure": {"cell": {"a": 11.336, "b": 7.699, "c": 11.95}, "sites": [["K", "8e", 0.2046, 0, 0], ["Cu", "8g", 0.1109, 0.4225, 0.25], ["Te", "4c", 0, 0.968, 0.25], ["Te", "8f", 0, 0.3451, 0.0636], ["Te", "8g", 0.1932, 0.7368, 0.25]], "relaxed_in": "r²SCAN+rVV10", "starting_structure": "a measured one from the Crystallography Open Database"}, "ground_state": {"method": "r²SCAN+rVV10", "program": "dft", "energy_above_hull_meV_per_atom": 7, "magnetic_order": "none"}, "notes_on_the_results": {"notes": ["In this method it is a semimetal, whose few free carriers depend on how the Fermi level is smeared. Their plasma energy comes out about 0.4 eV (0.5 along a, 0.4 along b and 0.3 along c), which is too rough to count as a value, and the plasmon gets none either.", "Up to 8 eV, the mean ε₂ of the transitions between bands has local peaks of 11 at 2.2 eV and 8.6 at 5.0 eV. It is already over 1 at 0.3 eV, the lowest energy that is looked at, so no onset is given.", "At 633 nm, by axis, ε is 9.5 + 8.2i along a, 9.7 + 15i along b and 7.6 + 3.4i along c. Depending on the polarisation, it reflects 34% along a, 43% along b and 24% along c, a contrast of 19 points.", "Between 0.5 and 5 eV, a small sphere of it in water absorbs with its most prominent peak at 3.00 eV, where its cross-section for each volume is 20 μm² per μm³ and ε is 0.93 + 8.2i for the polarisation that absorbs most. By 5 eV that cross-section has risen further, to 41. The sphere's plasmon needs ε₁ near −3.5 and a small ε₂.", "From 5.39 eV to 6.87 eV, ε₁ is negative for one polarisation and positive for another. But to count as hyperbolic it has to be larger in size than ε₂ in both, and no such range is 0.05 eV wide. Within that stretch it comes nearest at 6.40 eV, where ε is −0.69 + 6.7i along a, −0.89 + 5.7i along b and 1.2 + 6.3i along c."]}, "run_times": {"this_property": ["r²SCAN+rVV10 single point with independent-particle optics (18 atoms, 144 k-points, 72-point k-mesh for the optics, 277 bands, k·p interpolation between the k-points): 88 s on 16 vCPUs (AMD EPYC)."]}}